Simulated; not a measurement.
{"formula": "Ca3Al3P", "space_group": "P2_1/m", "property": "optical response and colour of a metal", "method": {"name": "r²SCAN", "program": "dft", "known_error": "In our tests on 21 metals, its reflectance near 633 nm missed the measured one by 4 percentage points in the median, but by 19 to 28 in copper, TiN and AuAl₂, and in an earlier test by 38 in VN."}, "notes": ["The spectrum is that of independent particles, without local fields or spin–orbit coupling. The free electrons' damping isn't calculated, but taken as 0.1 eV. The transitions between bands are smeared by 0.1 eV, and their lifetimes, which would smooth peaks and dips, are left out.", "A reflectance is a flat surface's at normal incidence, and the colour is that of its mirror reflection in daylight. They and ε are means over polarisations. The film is free-standing and has that mean ε, and the sunlight is AM1.5G. The sphere is far smaller than the wavelength, and a value for a range is a mean over photon energy. The dip is the lowest clear local minimum from 390 to 750 nm, and its place is only rough.", "The lowest plasmon is taken as the first energy at which ε₁ rises through zero with an ε₂ under 2, or under 5 if that zero is sharp. The strongest peak of energy loss can lie far higher. Over 8 eV ε₁ often grazes zero, so the plasmon can be many eV wide, and another zero could have counted. Its energy hasn't been tested against measurement."], "values": {"unscreened_plasma_energy_of_free_electrons_eV": 2.6, "least_unscreened_plasma_energy_over_polarisations_eV": 0.75, "polarisation_of_plasmon_and_onset": "in the direction in which the crystal conducts best", "lowest_plasmon_eV": 12.98, "interband_onset_eV": null, "reflectance_percent": {"450 nm": 51, "550 nm": 56, "633 nm": 50, "650 nm": 49}, "permittivity_at_633_nm": {"ε1": 11, "ε2": 20}, "dip_in_reflectance": {"wavelength_nm": 730, "reflectance_percent": 44}, "interband_ε2": {"0.5 eV": 36, "0.75 eV": 11, "1 eV": 8.0, "1.25 eV": 11, "1.5 eV": 11, "2 eV": 21, "3 eV": 12, "5 eV": 5.2}, "colour_CIELAB": {"L*": 79, "a*": -6, "b*": 4, "C*": 7}, "sunlight_absorbed_by_an_opaque_piece_percent": 49, "daylight_through_a_10_nm_film_percent": 21, "width_of_hyperbolic_range_eV": 0.76, "absorption_of_a_small_sphere_in_water_um2_per_um3": {"400 to 700 nm": 15, "700 to 1350 nm": 5.7}, "mean_interband_ε2_from_800_to_2500_nm": 13}, "structure": {"cell": {"a": 7.232, "b": 4.401, "c": 11.255, "beta": 106.64}, "sites": [["Ca", "2e", 0.053, 0.25, 0.1377], ["Ca", "2e", 0.5605, 0.25, 0.1304], ["Ca", "2e", 0.5695, 0.25, 0.6452], ["Al", "2e", 0.0831, 0.25, 0.6658], ["Al", "2e", 0.1542, 0.25, 0.4345], ["Al", "2e", 0.7688, 0.25, 0.4205], ["P", "2e", 0.7151, 0.25, 0.9173]], "relaxed_in": "r²SCAN", "starting_structure": "a calculated one from the Open Quantum Materials Database"}, "ground_state": {"method": "r²SCAN", "program": "dft", "energy_above_hull_meV_per_atom": 81, "magnetic_order": "none"}, "notes_on_the_results": {"notes": ["The free electrons' plasma energy is 2.60 eV (4.0 along b, 1.9 along a and 0.8 perpendicular to the ab plane). The plasmon is given for light polarised in the direction in which the crystal conducts best. That polarisation's ε₁ first rises through zero at 1.63 eV, but with an ε₂ of 12 that is too damped to count as a plasmon. The lowest zero that is sharp, or has little loss, is the plasmon at 12.98 eV.", "Up to 8 eV, the mean ε₂ of the transitions between bands has a local peak of 23 at 2.2 eV. For light polarised in the direction in which the crystal conducts best, the ε₂ of the transitions between bands is already over 1 at 0.3 eV, the lowest energy that is looked at, so no onset is given. A clear window, in which it stays under 1 just above the plasmon, is looked for only where the plasmon lies under 5 eV.", "At 633 nm, depending on the polarisation, the reflectance runs from 46 to 54%, a contrast of 8 points.", "The absorption of a small sphere of it in water has no strong, clear peak between 0.5 and 5 eV, but rises to 99 μm² per μm³ by 5 eV. The sphere's plasmon needs ε₁ near −3.5 and a small ε₂.", "From 0.34 eV to 1.10 eV the crystal is hyperbolic: ε₁ is negative for one polarisation and positive for another, and in both larger in size than ε₂. The loss matters least at 0.80 eV, where ε is −42 + 16i along b and 17 + 3.9i perpendicular to the ab plane. Its lower end is set by the negative ε₁, and just beyond it ε is −197 + 202i along b. Its upper end is set by the negative ε₁, and just beyond it ε is −12 + 12i along b."]}, "run_times": {"this_property": ["r²SCAN single point with independent-particle optics (14 atoms, 168 k-points, 84-point k-mesh for the optics, 171 bands, k·p interpolation between the k-points): 66 s on 16 vCPUs (Intel Xeon)."]}}